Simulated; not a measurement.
{"material": "amorphous Si₀.₈Zr₀.₂O₂ on monolayer WS₂", "family": "amorphous insulators on monolayer channels", "design": {"channel": "WS2", "host": "Si", "guest": "Zr", "share": 0.2, "nitrogen": 0}, "what": "one cell of amorphous Si₀.₈Zr₀.₂O₂", "formula": "Zr7O70Si28", "method": "Quenched from the melt with the learned potential PET-MAD, which also gave the vibrations, and relaxed with its cell in r²SCAN (our DFT code). The gap with vibrations is from one snapshot, so its difference from the gap at rest is noisy. A gap is at Γ. It passes over one filled level for every 20 anions, and up to as many empty ones that are spread over fewer than ten atoms. The optical permittivity is from r²SCAN in VASP.", "check_against_measurements": {"summary": "This method failed its check, against 20 barriers for holes by photoemission on MoS₂ and WS₂ of one or more layers. A change of insulator was 1.31 eV off (root mean square), where 0.5 was allowed and predicting no change gives 1.28. The values were 1.0 eV off, and the worst, one each of TiO₂ and ZnO, 2.5 eV. Three changes of channel on silica were 0.95 eV off, against 0.57. Six conduction edges by internal photoemission were from 0.4 eV too low to 1.4 eV too high. These figures are from before hydrogen was tethered to the anions in the melt. The channel's gap, which the barrier for electrons subtracts, is unchecked, as are the density, the permittivity and the bonds.", "properties": {}}, "caveats": ["By our own rule, a cell is partly crystallised if its cations' strongest Bragg peak is over half a perfect crystal's. Glassy ones have 0.15 to 0.4 of it, and some lie between.", "The hybrid's gaps of these glasses can miss those of real films by about 2 eV either way. Silica's is 9.9 eV against a measured 8.9 (Afanas'ev and Stesmans, 2000)."], "quench_ps": 13.8, "partly_crystallised": false, "density_g_cm3": 2.578, "optical_permittivity_zz": 2.361, "gap_ev": {"r2scan": 5.688, "hse06": 6.38, "dielectric_dependent_pbe0": 8.945, "dielectric_dependent_pbe0_with_vibrations": 8.68}, "cations": {"Si": {"anions_around": 4.036, "median_bond_angstrom": 1.62}, "Zr": {"anions_around": 5.286, "median_bond_angstrom": 2.028}}, "largest_force_left_ev_angstrom": 0.045, "structure_from_learned_potential": {"lattice_angstrom": [[11.798, 0.0, 0.0], [0.0, 11.798, 0.0], [0.0, 0.0, 11.798]], "sites_fractional": [["O", 0.2549, 0.2251, 0.0544], ["Si", 0.0808, 0.1599, 0.54], ["Si", 0.5399, 0.0547, 0.1278], ["O", 0.7389, 0.4925, 0.8351], ["Si", 0.4321, 0.9812, 0.9103], ["O", 0.659, 0.5928, 0.017], ["O", 0.4742, 0.3295, 0.1926], ["Si", 0.3261, 0.23, 0.5157], ["O", 0.2964, 0.575, 0.6011], ["O", 0.4887, 0.4577, 0.4492], ["Si", 0.0318, 0.9318, 0.6169], ["O", 0.2621, 0.5722, 0.8189], ["O", 0.7357, 0.7879, 0.5459], ["Si", 0.4458, 0.7423, 0.8713], ["O", 0.0229, 0.642, 0.5199], ["O", 0.2053, 0.1105, 0.2784], ["O", 0.1402, 0.035, 0.0831], ["O", 0.1834, 0.64, 0.0237], ["O", 0.1124, 0.8527, 0.5427], ["Si", 0.0538, 0.1144, 0.7747], ["O", 0.6121, 0.1914, 0.4314], ["O", 0.6237, 0.9828, 0.2102], ["Si", 0.2382, 0.4641, 0.5434], ["O", 0.9897, 0.0985, 0.2535], ["O", 0.8521, 0.2003, 0.9993], ["O", 0.7107, 0.0917, 0.8504], ["O", 0.0874, 0.9872, 0.7316], ["Zr", 0.4359, 0.7005, 0.1821], ["O", 0.5099, 0.0126, 0.8014], ["O", 0.4322, 0.1562, 0.5626], ["O", 0.7237, 0.5178, 0.6115], ["Si", 0.665, 0.727, 0.9988], ["Zr", 0.1452, 0.7635, 0.1379], ["Zr", 0.3799, 0.4787, 0.3113], ["O", 0.5789, 0.7621, 0.8992], ["O", 0.0316, 0.2359, 0.4372], ["O", 0.7113, 0.3882, 0.4364], ["O", 0.7042, 0.9003, 0.7379], ["Zr", 0.3301, 0.2122, 0.2343], ["O", 0.3777, 0.8577, 0.8916], ["Si", 0.209, 0.11, 0.9892], ["O", 0.5167, 0.9762, 0.0181], ["O", 0.2422, 0.4836, 0.4098], ["O", 0.6325, 0.0743, 0.6291], ["O", 0.7904, 0.7724, 0.9771], ["O", 0.1024, 0.9015, 0.2643], ["Si", 0.5682, 0.1746, 0.5623], ["Si", 0.7184, 0.4771, 0.9746], ["O", 0.2862, 0.4399, 0.9856], ["O", 0.5964, 0.1717, 0.0842], ["Si", 0.2152, 0.3614, 0.0705], ["Si", 0.783, 0.4948, 0.4802], ["O", 0.8232, 0.1944, 0.3762], ["O", 0.0084, 0.0423, 0.5348], ["Si", 0.8768, 0.8617, 0.0414], ["Zr", 0.0567, 0.7659, 0.4058], ["O", 0.2497, 0.372, 0.2025], ["Si", 0.9518, 0.2091, 0.3282], ["O", 0.4604, 0.4924, 0.7239], ["O", 0.6889, 0.3018, 0.2354], ["Si", 0.7079, 0.2664, 0.3671], ["Zr", 0.5522, 0.4429, 0.5946], ["O", 0.9278, 0.5294, 0.7004], ["O", 0.0682, 0.2043, 0.6709], ["O", 0.7621, 0.61, 0.4115], ["Si", 0.7977, 0.5599, 0.7299], ["Si", 0.6879, 0.8635, 0.2102], ["O", 0.9105, 0.4556, 0.4968], ["O", 0.8148, 0.8762, 0.1651], ["Si", 0.835, 0.0973, 0.9104], ["O", 0.4239, 0.7039, 0.7422], ["O", 0.8652, 0.9795, 0.9729], ["Si", 0.1092, 0.032, 0.2234], ["Si", 0.9995, 0.5237, 0.5795], ["O", 0.402, 0.6484, 0.9636], ["Si", 0.64, 0.0207, 0.7559], ["Si", 0.7707, 0.749, 0.4196], ["Si", 0.2798, 0.5743, 0.9565], ["O", 0.4264, 0.0814, 0.1943], ["O", 0.4276, 0.6474, 0.335], ["O", 0.5935, 0.2892, 0.6322], ["O", 0.1276, 0.1466, 0.8857], ["Si", 0.5936, 0.3006, 0.1331], ["O", 0.115, 0.6784, 0.2755], ["O", 0.0017, 0.8161, 0.054], ["Si", 0.7877, 0.8163, 0.6699], ["O", 0.9133, 0.8693, 0.6553], ["O", 0.8414, 0.4605, 0.0297], ["O", 0.3567, 0.2706, 0.3885], ["O", 0.6794, 0.8025, 0.3315], ["Si", 0.3578, 0.5838, 0.7219], ["O", 0.3239, 0.06, 0.9351], ["O", 0.3076, 0.3492, 0.5846], ["O", 0.8939, 0.7926, 0.3854], ["O", 0.6145, 0.7753, 0.1234], ["O", 0.9473, 0.3153, 0.242], ["O", 0.6363, 0.378, 0.025], ["O", 0.3896, 0.5483, 0.1542], ["Zr", 0.9272, 0.3271, 0.0781], ["O", 0.1115, 0.449, 0.5952], ["O", 0.9215, 0.1173, 0.8065], ["O", 0.2166, 0.1489, 0.5224], ["O", 0.7856, 0.6955, 0.7391], ["O", 0.3101, 0.802, 0.1542], ["O", 0.0831, 0.363, 0.0383]]}, "structure_after_r2scan": {"lattice_angstrom": [[11.849, -0.018, 0.096], [-0.018, 12.05, 0.192], [0.096, 0.192, 11.482]], "sites_fractional": [["O", 0.2575, 0.213, 0.0511], ["Si", 0.0852, 0.1601, 0.5359], ["Si", 0.5405, 0.062, 0.1282], ["O", 0.7304, 0.4992, 0.8335], ["Si", 0.4274, 0.9782, 0.9084], ["O", 0.6695, 0.6013, 0.023], ["O", 0.4703, 0.3341, 0.1941], ["Si", 0.3267, 0.2334, 0.5243], ["O", 0.2951, 0.5682, 0.6137], ["O", 0.4838, 0.4449, 0.4527], ["Si", 0.0273, 0.9355, 0.6156], ["O", 0.281, 0.574, 0.8437], ["O", 0.7279, 0.7846, 0.5448], ["Si", 0.4535, 0.7417, 0.869], ["O", 0.0234, 0.6474, 0.5284], ["O", 0.2035, 0.0995, 0.2851], ["O", 0.1384, 0.0303, 0.0854], ["O", 0.1892, 0.6403, 0.0308], ["O", 0.1097, 0.857, 0.5452], ["Si", 0.0455, 0.1148, 0.7739], ["O", 0.6116, 0.2038, 0.4341], ["O", 0.6334, 0.9889, 0.1988], ["Si", 0.2394, 0.4632, 0.5502], ["O", 0.9886, 0.0989, 0.2557], ["O", 0.8416, 0.1962, 0.002], ["O", 0.7062, 0.08, 0.858], ["O", 0.0747, 0.9888, 0.7352], ["Zr", 0.4367, 0.6944, 0.1642], ["O", 0.5078, 0.0085, 0.7968], ["O", 0.4343, 0.1653, 0.5739], ["O", 0.7264, 0.5243, 0.6065], ["Si", 0.6722, 0.7325, 0.9922], ["Zr", 0.1471, 0.7604, 0.1375], ["Zr", 0.3806, 0.4633, 0.3033], ["O", 0.5874, 0.7627, 0.8883], ["O", 0.0383, 0.2378, 0.4304], ["O", 0.7164, 0.3959, 0.4316], ["O", 0.7018, 0.9003, 0.7343], ["Zr", 0.3252, 0.2026, 0.2411], ["O", 0.3844, 0.8523, 0.8966], ["Si", 0.2054, 0.1042, 0.9855], ["O", 0.5055, 0.9871, 0.0208], ["O", 0.2512, 0.4843, 0.4121], ["O", 0.6376, 0.0818, 0.63], ["O", 0.7963, 0.7801, 0.9677], ["O", 0.097, 0.8996, 0.2687], ["Si", 0.5699, 0.1835, 0.5696], ["Si", 0.7166, 0.4843, 0.9763], ["O", 0.2861, 0.4278, 0.9869], ["O", 0.5893, 0.1811, 0.0808], ["Si", 0.2124, 0.345, 0.0665], ["Si", 0.7864, 0.5018, 0.4729], ["O", 0.8244, 0.2014, 0.3822], ["O", 0.0124, 0.0457, 0.5288], ["Si", 0.8823, 0.862, 0.0373], ["Zr", 0.052, 0.7712, 0.4088], ["O", 0.2418, 0.3541, 0.2031], ["Si", 0.9521, 0.2094, 0.3271], ["O", 0.4675, 0.494, 0.7279], ["O", 0.6885, 0.304, 0.2318], ["Si", 0.7111, 0.2744, 0.3682], ["Zr", 0.5572, 0.444, 0.5958], ["O", 0.9245, 0.5262, 0.7034], ["O", 0.0666, 0.2041, 0.6672], ["O", 0.7615, 0.6155, 0.4016], ["Si", 0.7964, 0.5643, 0.7271], ["Si", 0.6871, 0.8673, 0.2031], ["O", 0.914, 0.4663, 0.4898], ["O", 0.8164, 0.8719, 0.1625], ["Si", 0.831, 0.0961, 0.9122], ["O", 0.4286, 0.7015, 0.7402], ["O", 0.8763, 0.9823, 0.972], ["Si", 0.1048, 0.0284, 0.2279], ["Si", 0.9996, 0.5262, 0.5805], ["O", 0.4201, 0.6516, 0.975], ["Si", 0.6398, 0.0176, 0.756], ["Si", 0.7661, 0.7511, 0.4154], ["Si", 0.2965, 0.5653, 0.9906], ["O", 0.4345, 0.0839, 0.2109], ["O", 0.4606, 0.6133, 0.307], ["O", 0.5974, 0.2931, 0.6411], ["O", 0.1194, 0.1438, 0.8861], ["Si", 0.5897, 0.3051, 0.1328], ["O", 0.1087, 0.68, 0.2802], ["O", 0.0054, 0.8146, 0.051], ["Si", 0.7841, 0.817, 0.6668], ["O", 0.9066, 0.8742, 0.6475], ["O", 0.8397, 0.4578, 0.0261], ["O", 0.3544, 0.273, 0.3906], ["O", 0.6735, 0.8061, 0.3285], ["Si", 0.363, 0.5809, 0.733], ["O", 0.3135, 0.0493, 0.9238], ["O", 0.3, 0.3461, 0.594], ["O", 0.89, 0.7961, 0.3854], ["O", 0.615, 0.7845, 0.1138], ["O", 0.9455, 0.3128, 0.2348], ["O", 0.6284, 0.3899, 0.0251], ["O", 0.3511, 0.5516, 0.1385], ["Zr", 0.9233, 0.3226, 0.0681], ["O", 0.1094, 0.451, 0.5958], ["O", 0.9131, 0.1263, 0.8023], ["O", 0.2212, 0.1483, 0.5261], ["O", 0.7892, 0.6968, 0.7381], ["O", 0.3132, 0.7962, 0.1679], ["O", 0.0826, 0.3437, 0.0283]]}, "run_times": ["r²SCAN and HSE06 on the channel in our DFT code, 2 runs (3 to 12 atoms): 22 to 28 s each on 16 vCPUs (AMD EPYC, Intel Xeon).", "melt, quench and vibrations of the glass with PET-MAD, 6 runs (105 atoms): 2,096 to 2,919 s each on 4 vCPUs (AMD EPYC).", "r²SCAN relaxation of the glass in our DFT code, 6 runs (105 atoms): 147 to 298 s each on 16 vCPUs (AMD EPYC, Intel Xeon).", "levels of the glass in our DFT code, once with HSE06 and twice with dielectric-dependent PBE0, 6 runs (105 atoms): 172 to 448 s each on 16 vCPUs (AMD EPYC, Intel Xeon).", "melt and quench of the film with PET-MAD, 16 runs (132 atoms): 1,744 to 2,681 s each on 4 vCPUs (AMD EPYC).", "relaxation of the sheet on the film with PET-MAD and D3, 16 runs (168 atoms): 298 to 774 s each on 4 vCPUs (AMD EPYC, Intel Xeon).", "r²SCAN+rVV10 relaxation of the stack in our DFT code, 16 runs (168 atoms): 59 to 331 s each on 16 vCPUs (AMD EPYC, Intel Xeon)."]}